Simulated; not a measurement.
{"formula": "Cr2AlC", "space_group": "R-3m", "property": "optical response and colour of a metal", "method": {"name": "r²SCAN", "program": "dft", "known_error": "In our tests on 21 metals, its reflectance near 633 nm missed the measured one by 4 percentage points in the median, but by 19 to 28 in copper, TiN and AuAl₂, and in an earlier test by 38 in VN."}, "notes": ["The spectrum is that of independent particles, without local fields or spin–orbit coupling. The free electrons' damping isn't calculated, but taken as 0.1 eV. The transitions between bands are smeared by 0.1 eV, and their lifetimes, which would smooth peaks and dips, are left out.", "A reflectance is a flat surface's at normal incidence, and the colour is that of its mirror reflection in daylight. They and ε are means over polarisations. The film is free-standing and has that mean ε, and the sunlight is AM1.5G. The sphere is far smaller than the wavelength, and a value for a range is a mean over photon energy. The dip is the lowest clear local minimum from 390 to 750 nm, and its place is only rough.", "These are the figures of the magnetic order that is given, and can change much with that order. The plasma energy and colour can be far off if the moments are false.", "The lowest plasmon is taken as the first energy at which ε₁ rises through zero with an ε₂ under 2, or under 5 if that zero is sharp. The strongest peak of energy loss can lie far higher. Over 8 eV ε₁ often grazes zero, so the plasmon can be many eV wide, and another zero could have counted. Its energy hasn't been tested against measurement.", "The remaining notes are on the crystal's structure and ground state.", "r²SCAN puts the magnetic metals Cr, Fe and Co too low in energy beside many of their compounds, so one that has been made can seem unstable, most of all where that element is among its competing phases.", "r²SCAN can give a metal moments that are too large, or that the real one lacks, and can choose the wrong order."], "caution": "The crystal's structure or ground state is in some doubt; see the notes after the results.", "structure": {"cell": {"a": 2.922, "c": 19.261}, "sites": [["Cr", "6c", 0, 0, 0.2218], ["Al", "3a", 0, 0, 0], ["C", "3b", 0, 0, 0.5]], "relaxed_in": "r²SCAN", "starting_structure": "a calculated one from the Alexandria database"}, "values": {"unscreened_plasma_energy_of_free_electrons_eV": 1.57, "least_unscreened_plasma_energy_over_polarisations_eV": 1.02, "polarisation_of_plasmon_and_onset": "across c", "lowest_plasmon_eV": 13.92, "interband_onset_eV": null, "reflectance_percent": {"450 nm": 44, "550 nm": 50, "633 nm": 60, "650 nm": 61}, "permittivity_at_633_nm": {"ε1": -4.4, "ε2": 25}, "dip_in_reflectance": {"wavelength_nm": 440, "reflectance_percent": 43}, "interband_ε2": {"0.5 eV": 61, "0.75 eV": 52, "1 eV": 29, "1.25 eV": 29, "1.5 eV": 24, "2 eV": 22, "3 eV": 15, "5 eV": 13}, "plasmonic_quality_−ε1/ε2_at_633_nm": 0.18, "colour_CIELAB": {"L*": 77, "a*": 6, "b*": 8, "C*": 10}, "sunlight_absorbed_by_an_opaque_piece_percent": 46, "daylight_through_a_10_nm_film_percent": 26, "width_of_hyperbolic_range_eV": 0.0, "absorption_of_a_small_sphere_in_water_um2_per_um3": {"400 to 700 nm": 14, "700 to 1350 nm": 4.1}, "mean_interband_ε2_from_800_to_2500_nm": 38}, "ground_state": {"method": "r²SCAN", "program": "dft", "energy_above_hull_meV_per_atom": 55, "magnetic_order": "antiferromagnetic"}, "notes_on_the_results": {"notes": ["The free electrons' plasma energy is 1.57 eV (1.8 across c and 1.0 along c). The plasmon is given for light polarised across c, where the crystal conducts best. That polarisation's ε₁ first rises through zero at 0.11 eV, but with an ε₂ of 216 that is too damped to count as a plasmon. The lowest zero that is sharp, or has little loss, is the plasmon at 13.92 eV.", "Up to 8 eV, the mean ε₂ of the transitions between bands has local peaks of 34 at 1.8 eV and 15 at 4.7 eV. For light polarised across c, the ε₂ of the transitions between bands is already over 1 at 0.3 eV, the lowest energy that is looked at, so no onset is given. A clear window, in which it stays under 1 just above the plasmon, is looked for only where the plasmon lies under 5 eV.", "Between 0.5 and 5 eV, a small sphere of it in water absorbs with its most prominent peak at 3.96 eV, where its cross-section for each volume is 33 μm² per μm³ and ε is 1.2 + 11i. By 5 eV that cross-section has risen further, to 45. The sphere's plasmon needs ε₁ near −3.5 and a small ε₂.", "From 5.67 eV to 6.27 eV, ε₁ is negative for one polarisation and positive for another, and that is the widest of several such stretches. But to count as hyperbolic it has to be larger in size than ε₂ in both, and no such range is 0.05 eV wide. Within that stretch it comes nearest at 6.00 eV, where ε is −2.6 + 8.4i across c and 2.1 + 9.3i along c.", "The remaining notes are on the crystal's structure and ground state.", "The crystal lies 55 meV per atom above another structure of this formula, one from the Materials Project in space group P6_3/mmc."]}, "run_times": {"this_property": ["r²SCAN single point with independent-particle optics (8 atoms, 1,323 k-points, 52 empty bands, spin-polarised): 5.1 min on 16 vCPUs (AMD EPYC)."]}}